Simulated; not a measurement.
{"formula": "Ag3GeF9", "space_group": "C2/c", "property": "magnetic ground state among collinear orders", "method": {"name": "r²SCAN", "program": "dft", "known_error": "On insulators without a U in our tests, it told rightly whether a magnet has a net moment or is an antiferromagnet in 124 of 135, missed measured ordered moments by 0.4 μB on average, and gave an order to 9 of 22 that really have none. Its competing phases and elements may have used one too. Put on one zero, their energies agreed within 0.13 meV per atom in nine of ten, but about one magnetic run in fifty ended in another state."}, "notes": ["The moments are spins alone, and a site's is that within a sphere whose radius is about 0.4 of its atom's shortest bond.", "A label such as Ag1 counts that element's sites, in the structure's order."], "caution": "Some of these results are doubtful; see the notes after them.", "values": {"magnetic_order": "antiferromagnetic", "kind_of_order_is_decided_in_this_method": true, "net_moment_μB_per_formula_unit": 0.0, "site_moments_μB": {"Ag1": [0.22, -0.22], "Ag2": [0.31, -0.31], "F5": [0.12, -0.12]}, "list_of_orders": [{"order": "spins opposed in none of the Ag1–Ag2 pairs at 3.55 Å, all of the Ag2–Ag2 pairs at 3.64 Å, none at 4.07 Å, all of the Ag1–Ag2 pairs at 4.16 Å and all of the Ag1–Ag1 pairs at 5.02 Å", "energy_meV_per_magnetic_atom": -2.3}, {"order": "spins opposed in all of the Ag1–Ag2 pairs at 3.55 Å, none of the Ag2–Ag2 pairs at 3.64 Å, none at 4.07 Å, all of the Ag1–Ag2 pairs at 4.16 Å and none of the Ag1–Ag1 pairs at 5.02 Å", "energy_meV_per_magnetic_atom": 0}, {"order": "spins opposed in none of the Ag1–Ag2 pairs at 3.55 Å, none at 4.16 Å and all of the Ag1–Ag1 pairs at 5.02 Å (0.3 μB on only 2/3 of the Ag)", "energy_meV_per_magnetic_atom": 6.4}, {"order": "the ground state's order (spins opposed in all of the Ag1–Ag2 pairs at 3.55 Å, all of the Ag2–Ag2 pairs at 3.64 Å, all at 4.07 Å, none of the Ag1–Ag2 pairs at 4.16 Å and none of the Ag1–Ag1 pairs at 5.02 Å)", "energy_meV_per_magnetic_atom": 12.4}]}, "structure": {"cell": {"a": 12.953, "b": 6.05, "c": 9.912, "beta": 99.23}, "sites": [["Ag", "4e", 0, 0.449, 0.25], ["Ag", "8f", 0.1931, 0.1129, 0.8158], ["Ge", "4a", 0, 0, 0], ["F", "4c", 0.25, 0.25, 0], ["F", "8f", 0.0435, 0.2169, 0.8951], ["F", "8f", 0.0822, 0.1914, 0.4307], ["F", "8f", 0.1047, 0.0633, 0.1394], ["F", "8f", 0.1622, 0.5049, 0.2245]], "relaxed_in": "r²SCAN", "starting_structure": "a calculated one from the Alexandria database"}, "ground_state": {"method": "r²SCAN", "program": "dft", "energy_above_hull_meV_per_atom": 37}, "notes_on_the_results": {"notes": ["By their coarse meshes of k-points, the list's energies can be several meV off.", "Spins are opposed in all of the Ag1–Ag2 pairs at 3.63 Å and in all of the Ag2–Ag2 pairs at 3.69 Å. The spins form alternating (100) layers, 1.4 to 2.5 Å apart. The pairs that F bridges at over 140° are Ag–F–Ag at 4.07 Å (180°), all opposed; and Ag–F–Ag at 4.15 Å (151°), all parallel.", "This is the lowest state found from 21 collinear starts. The list's distances and energies, per Ag, are from rougher runs with fewer k-points, on the structure relaxed from parallel spins. With the two compared states relaxed and with the full k-points, this state lies 3.9 meV per Ag below the state that parallel spins led to. The order that is lowest in the list ends 1.9 meV per Ag above this one. Some spins of a parallel start turned over by themselves, so there is no relaxed parallel state to compare with. One of the rougher runs did end with its spins parallel, at +14.2 on the list's scale. The list leaves out further states, from +11.5 up. In the list, the states at 0 and +12.4 are metals.", "This order ends lower than in the list, after a relaxation that strains the crystal by up to 1.1% and shifts atoms by up to 0.15 Å.", "Without a U, the gap in r²SCAN of a compound with moments on an open d shell can be several times too narrow."]}}